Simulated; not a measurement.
{"formula": "Li2ZnSiSe4", "space_group": "I-4", "property": "effective masses", "method": {"name": "r²SCAN without spin–orbit coupling or phonons, as the bare bands' conductivity masses, averaged over each edge's carriers at 300 K", "program": "The DFT code and BoltzTraP2 26.3.1", "known_error": "In our tests against HSE06 with spin–orbit coupling, r²SCAN's mean masses were 8% off for the electrons of 12 semiconductors and 13% off for the holes of nine, which were mostly too light."}, "notes": ["A carrier's mass is the harmonic mean over directions.", "The distance to the next band is the least at one k-point, among the states within 0.1 eV of the edge.", "The remaining notes are on the crystal's structure and ground state.", "The gap in r²SCAN is typically 20 to 30% too narrow, by our tests."], "values": {"electron_mass_mₑ": 0.72, "electron_masses_by_direction_mₑ": {"in the ab plane": 0.57, "along c": 1.6}, "electron_density_of_states_mass_mₑ": 1.0, "effective_density_of_conduction_states_at_300_K_per_cm3": 2.7e+19, "conduction_bottom_at": "Γ", "distance_to_the_next_conduction_band_eV": 0.05, "hole_mass_mₑ": 1.2, "hole_masses_by_direction_mₑ": {"in the ab plane": 1.4, "along c": 0.84}, "hole_density_of_states_mass_mₑ": 2.4, "effective_density_of_valence_states_at_300_K_per_cm3": 9.2e+19, "valence_top_at": "Γ", "distance_to_the_next_valence_band_eV": 0.1}, "structure": {"cell": {"a": 5.859, "c": 10.593}, "sites": [["Li", "2a", 0, 0, 0], ["Li", "2c", 0, 0.5, 0.25], ["Zn", "2b", 0, 0, 0.5], ["Si", "2d", 0, 0.5, 0.75], ["Se", "8g", 0.2227, 0.2679, 0.6285]], "relaxed_in": "r²SCAN", "starting_structure": "a calculated one, made by putting other elements into a structure from the Materials Project or the Crystallography Open Database and relaxing it with the learned potential PET-OMat"}, "ground_state": {"method": "r²SCAN", "program": "dft", "energy_above_hull_meV_per_atom": 0, "magnetic_order": "none"}, "run_times": {"this_property": ["r²SCAN single point with band energies, 2 runs (8 atoms, 4×4×4 k-mesh): 10 s (bands at 48 k-points) and 13 s (bands at 134 k-points) on 4 vCPUs.", "r²SCAN single point with band energies, 4 runs (8 atoms, 4×4×4 k-mesh): from 9 s (bands at 286 k-points) to 13 s (bands at 320 k-points) on 16 vCPUs (AMD EPYC), summing to 42 s.", "BoltzTraP2, band interpolation and Boltzmann transport (8 atoms, 5 bands, 695 irreducible k-points): 24 s on 4 vCPUs (Intel Xeon).", "Together these used 14 vCPU-minutes."]}}